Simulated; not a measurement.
{"formula": "Na2BaCuV2O8", "space_group": "C2/c", "property": "magnetic ground state among collinear orders", "method": {"name": "r²SCAN+U (U = 3 eV on Cu and 1 eV on V)", "program": "dft", "known_error": "It can choose the wrong order, or give one to a crystal that really has none, and on three antiferromagnets of divalent Cu in our tests, r²SCAN with a U made the strongest coupling 1.3 to 1.9 times the measured one. Its competing phases and elements may have used one too. Put on one zero, their energies agreed within 0.13 meV per atom in nine of ten, but about one magnetic run in fifty ended in another state."}, "notes": ["The moments are spins alone, and a site's is that within a sphere whose radius is about 0.4 of its atom's shortest bond.", "A label such as O1 counts that element's sites, in the structure's order.", "In our tests on ten oxides and oxychlorides of divalent Cu, the gap in r²SCAN with a U missed measured ones by 0.4 eV on average, and was from 1.0 too narrow to 0.4 too wide."], "caution": "Some of these results are doubtful; see the notes after them.", "values": {"magnetic_order": "ferromagnetic", "kind_of_order_is_decided_in_this_method": false, "net_moment_μB_per_formula_unit": 1.0, "magnetisation_T": 0.062, "site_moments_μB": {"Cu": 0.72, "O1": 0.05, "O3": 0.05}, "list_of_orders": [{"order": "spins opposed in half of the Cu–Cu pairs at 5.48 Å and half at 7.00 Å", "energy_meV_per_magnetic_atom": -0.4}, {"order": "spins opposed in all of the Cu–Cu pairs at 5.48 Å and none at 7.00 Å", "energy_meV_per_magnetic_atom": -0.4}, {"order": "spins opposed in all of the Cu–Cu pairs at 5.48 Å and half at 7.00 Å", "energy_meV_per_magnetic_atom": -0.4}, {"order": "spins opposed in all of the Cu–Cu pairs at 5.48 Å and all at 7.00 Å", "energy_meV_per_magnetic_atom": -0.4}, {"order": "parallel spins", "energy_meV_per_magnetic_atom": 0}]}, "structure": {"cell": {"a": 9.368, "b": 5.705, "c": 14.001, "beta": 92.7}, "sites": [["Na", "8f", 0.1612, 0.4285, 0.0883], ["Ba", "4e", 0, 0.8865, 0.25], ["Cu", "4a", 0, 0, 0], ["V", "8f", 0.1771, 0.422, 0.3715], ["O", "8f", 0.0547, 0.1984, 0.394], ["O", "8f", 0.1275, 0.3249, 0.9232], ["O", "8f", 0.1527, 0.1445, 0.5842], ["O", "8f", 0.1822, 0.472, 0.2531]], "relaxed_in": "r²SCAN+U (U = 3 eV on Cu and 1 eV on V)", "starting_structure": "a measured one from the Crystallography Open Database"}, "ground_state": {"method": "r²SCAN+U", "program": "dft", "energy_above_hull_meV_per_atom": 0}, "notes_on_the_results": {"notes": ["By their coarse meshes of k-points, the list's energies can be several meV off.", "The lowest orders that were compared lie within 1 meV per magnetic atom of each other, so in this method the crystal would order only below about 10 K, if at all, unless other pairs of spins couple more strongly.", "The magnetic order is undecided, since the lowest states are too close to rank with confidence. One of them has opposed spins and no net moment, and the values are for another.", "No state is clearly lower than this one, of those found from 11 collinear starts. The list's distances and energies, per Cu, are from rougher runs with fewer k-points, on the structure relaxed from parallel spins. With the full k-points, and relaxed only where that promised a gain, the best other state lies 0.4 meV per Cu lower. That is so slight that parallel spins are shown by convention. The gap depends on the order: in r²SCAN+U and on the same k-points, another state, with opposed spins and no net moment, has a gap that is 0.15 eV wider. The list leaves out further states, from −0.2 up.", "The electrons with a U may settle in several states, and this is the lowest that a search found in this cell."]}}